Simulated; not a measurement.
{"formula": "Li2Ba2PtO6", "space_group": "R-3m", "property": "band gap", "method": {"name": "HSE06, without phonons or spin–orbit coupling", "program": "dft", "known_error": "In our one test on a magnet of a 4d or 5d metal HSE06's gap was about 2 eV wider than the measured one, and in 44 magnetic insulators of 3d metals it missed by 0.7 eV on average."}, "notes": ["The least direct gap is taken within one spin.", "HSE06's band edges were sought on its k-mesh, at points where the ground state's bands lie at or near their edges, and where its own levels pointed to a narrower gap. So a place that symmetry doesn't fix is usually taken from those bands, and is only rough.", "HSE06 with spin–orbit coupling isn't set up here for magnets.", "Spin–orbit coupling, which is left out, may change this gap.", "Coordinates of k are in the reciprocal axes of the conventional cell.", "The remaining notes are on the crystal's structure and ground state.", "Without a U, r²SCAN can turn an insulating oxide or halide with moments into a metal.", "The magnetic orders were compared without spin–orbit coupling, which is strong on Pt, and can change which is lowest.", "r²SCAN can give a metal moments that are too large, or that the real one lacks, and can choose the wrong order."], "caution": "Some of these results are doubtful; see the notes after them.", "values": {"band_gap_eV": 0.81, "gap_type": "indirect", "valence_top_at": "near k = (0.36, 0.28, 0.5)", "conduction_bottom_at": "zone-boundary point k = (0.5, 0, 0.5)", "least_direct_gap_eV": 0.91, "least_direct_gap_at": "zone-boundary point k = (0.5, 0, 0.5)", "band_gap_with_spin_orbit_eV": null, "sizes_of_the_largest_moments_within_atomic_spheres_μB": {"Pt": 0.67, "O": 0.16}}, "structure": {"cell": {"a": 5.77, "c": 15.206}, "sites": [["Li", "6c", 0, 0, 0.4242], ["Ba", "6c", 0, 0, 0.2328], ["Pt", "3a", 0, 0, 0], ["O", "18h", 0.1563, 0.8437, 0.0763]], "relaxed_in": "r²SCAN", "starting_structure": "a calculated one from the Alexandria database"}, "ground_state": {"method": "r²SCAN", "program": "dft", "energy_above_hull_meV_per_atom": 54, "band_gap_eV": 0.0, "band_gap_with_spin_orbit_eV": 0.0, "magnetic_order": "ferromagnetic"}, "notes_on_the_results": {"notes": ["Both edges belong to the minority spin.", "HSE06 can hold up moments and open a false gap in a compound of a 4d or 5d metal that is really a metal, as many ruthenates and molybdates are.", "The structure was relaxed as a metal's, since r²SCAN leaves it no gap.", "The remaining notes are on the crystal's structure and ground state.", "Spin–orbit coupling takes the ground state's density of states at the Fermi level from 0.35 to 0.26 per eV per atom.", "By the formula's charges, its Pt has four 5d electrons, and in an octahedron spin–orbit coupling usually leaves such an ion with no moment (J = 0). So the real crystal may well have no moments on Pt, and no order of them. In our tests K₂OsBr₆ and Ba₂YIrO₆ kept their moments even with the coupling, though both are really non-magnetic (Warzanowski et al., doi:10.1103/PhysRevB.108.125120, 2023; and Hammerath et al., arXiv:1707.06027, 2017)."]}, "run_times": {"this_property": ["HSE06 single point with band energies, 3 runs (11 atoms, 100 k-points, spin-polarised): from 63 s to 71 s (both of those: bands at 13 k-points) on 16 vCPUs (Intel Xeon), summing to 3.4 min.", "PBEsol+U single point, 4 runs (11 atoms, 16 k-points, spin-polarised): 5 to 7 s each on 4 vCPUs (Intel Xeon), summing to 24 s.", "PBEsol+U search for the lowest filling of the orbitals (11 atoms, 16 k-points, spin-polarised, light settings): 31 s on 4 vCPUs (Intel Xeon).", "Together these used 58 vCPU-minutes."]}}